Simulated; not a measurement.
{"material": "amorphous Ti₀.₈Si₀.₂O₁.₇₁N₀.₁₉ on GaN", "family": "amorphous insulators on GaN and silicon carbide", "design": {"channel": "GaN", "host": "Ti", "guest": "Si", "share": 0.2, "nitrogen": 0.1}, "what": "one cell of amorphous Ti₀.₈Si₀.₂O₁.₇₁N₀.₁₉", "formula": "Ti28N6O61Si7", "method": "Quenched from the melt with the learned potential PET-MAD, which also gave the vibrations, and relaxed with its cell in r²SCAN (our DFT code). The gap with vibrations is from one snapshot, so its difference from the gap at rest is noisy. A gap is at Γ. It passes over one filled level for every 20 anions, and up to as many empty ones that are spread over fewer than ten atoms. The number of empty levels that are passed over is 2 in r²SCAN, 1 in HSE06, and in dielectric-dependent PBE0 1 at rest and 2 in the snapshot. So those four gaps may not all end on the same level. With 1 empty level passed over in each, and the same filled ones, the gaps would be 3.12, 4.21, 4.85 and 4.59 eV. Our DFT code is version 0.2.0, and VASP is version 6.6.1, in our patched build r10. PET-MAD gives forces in two ways, as the gradient of its energy and by a quicker direct prediction, which needn't agree with it. This cell was quenched with the gradient, and the glasses in the method's own check against measurements with the direct forces. The optical permittivity is from r²SCAN in VASP.", "check_against_measurements": {"summary": "Barriers for holes were compared with 18 photoemission values from three groups, mostly of simple oxides on GaN. A change of insulator within one group's values was 0.63 eV off, against 1.03 eV for predicting no change, but among the metal oxides alone it was hardly better than predicting no change. Barriers for electrons failed the same check (1.6 eV off, no better than no change), and oxynitrides, the interface's own dipole and the other properties are unchecked.", "properties": {"barrier for holes": {"bar": "missed, with an error in a change of 0.63 eV, where 0.5 was allowed and predicting no change gives 1.03", "least_change_taken_as_resolved": "0.65 eV"}}, "failed": {"barrier for electrons": "an error in a change of 1.63 eV, against a bar of 0.50 and 1.60 for predicting no change"}}, "known_limit": "Against 12 measured cases on GaN and SiC, ten of this method's conduction edges were within about 0.8 eV, as often high as low. MgO's was about 3 eV too low, and that of an oxide of Al and Ti 1.5 eV too high. So a change in the barrier for electrons between insulators was no better than predicting none.", "caveats": ["By our own rule, a cell is partly crystallised if its cations' strongest Bragg peak is over half a perfect crystal's. Glassy ones have 0.15 to 0.4 of it, and some lie between.", "The hybrid's gaps of these glasses can miss those of real films by about 2 eV either way. Silica's is 9.9 eV against a measured 8.9 (Afanas'ev and Stesmans, 2000), and MgO's barriers on GaN are 2.3 eV for holes and 0.1 for electrons, against a measured 1.2 and 2.8 (Supardan and colleagues, 2019)."], "quench_ps": 14.7, "partly_crystallised": false, "density_g_cm3": 2.979, "optical_permittivity_zz": 4.226, "gap_ev": {"r2scan": 3.196, "hse06": 4.206, "dielectric_dependent_pbe0": 4.85, "dielectric_dependent_pbe0_with_vibrations": 4.762}, "cations": {"Si": {"anions_around": 4.0, "median_bond_angstrom": 1.626}, "Ti": {"anions_around": 4.929, "median_bond_angstrom": 1.876}}, "largest_force_left_ev_angstrom": 0.048, "structure_from_learned_potential": {"lattice_angstrom": [[11.355, 0.0, 0.0], [0.0, 11.355, 0.0], [0.0, 0.0, 11.355]], "sites_fractional": [["O", 0.4238, 0.7728, 0.3692], ["Ti", 0.8938, 0.194, 0.9441], ["Ti", 0.4122, 0.0923, 0.6874], ["Ti", 0.3069, 0.2739, 0.1649], ["O", 0.1681, 0.1982, 0.163], ["O", 0.4516, 0.4086, 0.68], ["O", 0.5037, 0.1352, 0.8339], ["Ti", 0.3906, 0.1356, 0.4124], ["Si", 0.9984, 0.099, 0.5863], ["Ti", 0.1677, 0.6581, 0.9151], ["O", 0.4019, 0.2124, 0.0534], ["O", 0.8205, 0.6206, 0.5008], ["Ti", 0.2433, 0.4332, 0.3528], ["Ti", 0.6248, 0.5155, 0.3142], ["O", 0.4491, 0.9615, 0.5456], ["O", 0.9602, 0.6829, 0.3158], ["O", 0.2464, 0.9037, 0.1053], ["O", 0.6206, 0.331, 0.8896], ["Ti", 0.319, 0.8655, 0.4354], ["O", 0.0215, 0.2782, 0.9135], ["Ti", 0.3738, 0.1075, 0.9344], ["Si", 0.5897, 0.9682, 0.5778], ["O", 0.1884, 0.6856, 0.765], ["O", 0.781, 0.1617, 0.8338], ["N", 0.0296, 0.9545, 0.1512], ["O", 0.5271, 0.4986, 0.0284], ["O", 0.0497, 0.6652, 0.5681], ["Ti", 0.8281, 0.7358, 0.385], ["O", 0.8602, 0.0663, 0.6104], ["Ti", 0.6698, 0.4211, 0.0056], ["N", 0.3539, 0.1918, 0.5635], ["O", 0.0284, 0.5719, 0.9303], ["Ti", 0.5282, 0.7463, 0.2366], ["N", 0.4196, 0.7347, 0.1111], ["O", 0.9066, 0.877, 0.7573], ["O", 0.677, 0.6697, 0.339], ["O", 0.003, 0.1905, 0.4779], ["Ti", 0.9327, 0.8913, 0.9135], ["O", 0.3031, 0.4355, 0.1801], ["O", 0.1121, 0.3486, 0.3531], ["N", 0.8037, 0.9193, 0.0239], ["O", 0.3122, 0.2004, 0.7839], ["Ti", 0.8232, 0.9117, 0.6243], ["O", 0.282, 0.5665, 0.9817], ["O", 0.8561, 0.7218, 0.9223], ["O", 0.9621, 0.4157, 0.5201], ["Si", 0.9898, 0.3193, 0.4206], ["O", 0.6805, 0.9652, 0.4671], ["O", 0.5961, 0.4525, 0.4548], ["Si", 0.1166, 0.8454, 0.104], ["O", 0.7449, 0.1139, 0.2244], ["N", 0.1577, 0.809, 0.3829], ["Ti", 0.3044, 0.8067, 0.7432], ["O", 0.0594, 0.1527, 0.7036], ["O", 0.7923, 0.2969, 0.037], ["O", 0.3006, 0.7908, 0.9152], ["O", 0.5419, 0.1205, 0.3596], ["O", 0.5855, 0.0962, 0.6456], ["O", 0.6812, 0.3231, 0.6615], ["Ti", 0.0867, 0.8206, 0.5282], ["O", 0.9818, 0.0483, 0.9258], ["O", 0.1219, 0.7159, 0.1625], ["O", 0.8904, 0.5614, 0.7449], ["O", 0.4374, 0.7367, 0.7028], ["O", 0.1782, 0.3625, 0.7254], ["Ti", 0.7967, 0.2677, 0.1978], ["Ti", 0.5925, 0.7317, 0.7339], ["Ti", 0.0874, 0.0954, 0.0722], ["Ti", 0.645, 0.215, 0.7759], ["O", 0.7864, 0.5158, 0.9501], ["O", 0.3072, 0.0097, 0.3647], ["Si", 0.105, 0.6938, 0.3042], ["Ti", 0.3978, 0.562, 0.0936], ["O", 0.565, 0.9051, 0.2337], ["Ti", 0.3144, 0.3397, 0.636], ["O", 0.4887, 0.565, 0.2542], ["Ti", 0.936, 0.5599, 0.5898], ["O", 0.291, 0.4291, 0.5021], ["O", 0.6058, 0.759, 0.8894], ["Si", 0.3601, 0.8486, 0.0327], ["O", 0.3442, 0.2648, 0.3209], ["O", 0.6628, 0.7072, 0.1269], ["Ti", 0.8618, 0.9847, 0.164], ["N", 0.662, 0.8654, 0.6607], ["O", 0.1768, 0.5761, 0.3348], ["O", 0.8047, 0.8926, 0.2812], ["O", 0.2022, 0.1134, 0.9479], ["O", 0.8899, 0.3142, 0.3165], ["O", 0.4298, 0.968, 0.9981], ["Ti", 0.5932, 0.4476, 0.6185], ["O", 0.9306, 0.154, 0.1129], ["O", 0.6864, 0.3975, 0.2024], ["O", 0.2447, 0.8316, 0.5882], ["Ti", 0.6475, 0.0104, 0.3146], ["Ti", 0.1451, 0.2306, 0.8085], ["Si", 0.8943, 0.5857, 0.8846], ["O", 0.0752, 0.8119, 0.9673], ["O", 0.3389, 0.9701, 0.7618], ["O", 0.637, 0.5856, 0.686], ["O", 0.0681, 0.9806, 0.5566], ["O", 0.8963, 0.835, 0.5018], ["Ti", 0.7173, 0.7731, 0.0015]]}, "structure_after_r2scan": {"lattice_angstrom": [[11.222, 0.085, 0.086], [0.085, 11.019, -0.108], [0.086, -0.108, 11.708]], "sites_fractional": [["O", 0.4243, 0.775, 0.3639], ["Ti", 0.8814, 0.1954, 0.9432], ["Ti", 0.4107, 0.0893, 0.6785], ["Ti", 0.3136, 0.2784, 0.157], ["O", 0.1721, 0.2039, 0.1581], ["O", 0.4463, 0.4148, 0.6848], ["O", 0.4998, 0.1409, 0.8169], ["Ti", 0.3962, 0.1489, 0.4097], ["Si", 0.9935, 0.0982, 0.5909], ["Ti", 0.1714, 0.6552, 0.9104], ["O", 0.4012, 0.2239, 0.0357], ["O", 0.818, 0.6117, 0.4991], ["Ti", 0.2493, 0.4299, 0.359], ["Ti", 0.6172, 0.5218, 0.3283], ["O", 0.447, 0.9448, 0.5584], ["O", 0.9577, 0.6871, 0.3207], ["O", 0.2471, 0.9123, 0.0968], ["O", 0.6178, 0.3414, 0.8536], ["Ti", 0.3213, 0.8661, 0.4394], ["O", 0.0003, 0.2896, 0.9059], ["Ti", 0.3683, 0.1153, 0.9181], ["Si", 0.5912, 0.9506, 0.5759], ["O", 0.1839, 0.6903, 0.7645], ["O", 0.7757, 0.1538, 0.8311], ["N", 0.029, 0.9633, 0.1458], ["O", 0.5289, 0.4894, 0.031], ["O", 0.0526, 0.6497, 0.5637], ["Ti", 0.8242, 0.7378, 0.3967], ["O", 0.8528, 0.0672, 0.6153], ["Ti", 0.6658, 0.4137, 0.9765], ["N", 0.3588, 0.1942, 0.5614], ["O", 0.0343, 0.5644, 0.9229], ["Ti", 0.5275, 0.75, 0.2292], ["N", 0.4215, 0.7401, 0.1052], ["O", 0.9126, 0.8741, 0.7702], ["O", 0.675, 0.6776, 0.3408], ["O", 0.0027, 0.1688, 0.4716], ["Ti", 0.9361, 0.8903, 0.923], ["O", 0.3, 0.4416, 0.1758], ["O", 0.1246, 0.3334, 0.3629], ["N", 0.8039, 0.9228, 0.0293], ["O", 0.3025, 0.2056, 0.7707], ["Ti", 0.8326, 0.9067, 0.6414], ["O", 0.2875, 0.5646, 0.9785], ["O", 0.858, 0.7185, 0.9239], ["O", 0.9631, 0.4, 0.5199], ["Si", 0.9957, 0.3034, 0.4189], ["O", 0.6706, 0.9284, 0.4606], ["O", 0.575, 0.4704, 0.4677], ["Si", 0.1196, 0.8475, 0.1069], ["O", 0.7439, 0.1181, 0.2309], ["N", 0.1559, 0.8125, 0.3925], ["Ti", 0.3054, 0.8073, 0.7425], ["O", 0.0496, 0.1741, 0.6961], ["O", 0.7599, 0.2887, 0.0413], ["O", 0.304, 0.7903, 0.9108], ["O", 0.5531, 0.1221, 0.3806], ["O", 0.5879, 0.0872, 0.6355], ["O", 0.6824, 0.3137, 0.641], ["Ti", 0.091, 0.8103, 0.5378], ["O", 0.982, 0.0521, 0.9257], ["O", 0.1277, 0.7225, 0.1743], ["O", 0.8965, 0.5614, 0.7414], ["O", 0.443, 0.731, 0.7087], ["O", 0.1737, 0.3817, 0.7315], ["Ti", 0.7953, 0.2734, 0.2039], ["Ti", 0.5973, 0.7285, 0.7449], ["Ti", 0.0852, 0.1062, 0.0674], ["Ti", 0.6483, 0.2065, 0.7549], ["O", 0.7936, 0.5051, 0.9392], ["O", 0.3159, 0.0147, 0.3727], ["Si", 0.1038, 0.6969, 0.3099], ["Ti", 0.3975, 0.5616, 0.0914], ["O", 0.5638, 0.9148, 0.2303], ["Ti", 0.3103, 0.3459, 0.6396], ["O", 0.4889, 0.5694, 0.2488], ["Ti", 0.9339, 0.5489, 0.5877], ["O", 0.2915, 0.432, 0.5048], ["O", 0.6057, 0.7621, 0.8964], ["Si", 0.3623, 0.8532, 0.0237], ["O", 0.3581, 0.2743, 0.3102], ["O", 0.6665, 0.7075, 0.1285], ["Ti", 0.8613, 0.9914, 0.167], ["N", 0.6696, 0.8593, 0.6663], ["O", 0.1737, 0.573, 0.3377], ["O", 0.8087, 0.9003, 0.2836], ["O", 0.196, 0.1334, 0.9401], ["O", 0.9029, 0.3033, 0.3139], ["O", 0.4284, 0.9759, 0.9853], ["Ti", 0.5904, 0.4473, 0.6217], ["O", 0.9285, 0.1666, 0.1071], ["O", 0.6922, 0.3971, 0.2418], ["O", 0.2503, 0.8208, 0.5887], ["Ti", 0.6527, 0.0041, 0.3207], ["Ti", 0.1349, 0.2455, 0.8049], ["Si", 0.8997, 0.5806, 0.878], ["O", 0.0777, 0.8038, 0.9766], ["O", 0.33, 0.974, 0.7649], ["O", 0.6478, 0.5791, 0.698], ["O", 0.0641, 0.9709, 0.586], ["O", 0.8988, 0.8297, 0.5138], ["Ti", 0.7184, 0.773, 0.005]]}, "run_times": ["r²SCAN and HSE06 on the channel's crystal in our DFT code (4 atoms): 11 s on 16 vCPUs (Intel Xeon).", "melt and quench of the insulator on the channel with PET-MAD, 10 runs (290 atoms): 901 to 2,071 s each on 16 vCPUs (AMD EPYC, Intel Xeon).", "r²SCAN relaxation of the stack in our DFT code, 10 runs (380 atoms): 364 to 764 s each on 16 vCPUs (AMD EPYC).", "melt, quench and vibrations of the glass with PET-MAD, on its energy's gradient, 6 runs (102 atoms): 2,100 to 6,416 s each on 4 vCPUs (AMD EPYC, Intel Xeon).", "r²SCAN relaxation of the glass in our DFT code, 6 runs (102 atoms): 145 to 628 s each on 16 vCPUs (AMD EPYC, Intel Xeon).", "levels of the glass in our DFT code, once with HSE06 and twice with dielectric-dependent PBE0, 6 runs (102 atoms): 297 to 388 s each on 16 vCPUs (AMD EPYC)."]}